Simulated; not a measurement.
{"formula": "LaPd2In", "space_group": "P6_3/mmc", "property": "electron–phonon coupling and superconductivity", "method": {"name": "Harmonic phonons and their coupling to the electrons by linear response in r²SCAN, without spin–orbit coupling, and then the isotropic Eliashberg equations, with an assumed μ* of 0.13, the conventional value (arXiv:cond-mat/9604124), which we take at the phonons' root mean square energy", "program": "dft", "known_error": "In our tests on 39 superconductors it gave 0.3 to 5.5 times the measured transition temperature, and typically 1.3 times, on 20 its λ was typically 1.5 times the value inferred from experiment, and a few metals that hardly superconduct, or don't, got transitions of up to 12 K."}, "notes": ["The mesh of phonons stands for a supercell 14 Å wide. The electrons' smearing of 0.4 eV, with which the phonons were calculated, can hide a weak charge-density wave. For the sums over the Fermi surface, the phonons and their coupling were interpolated onto a much denser mesh.", "A transition temperature of zero means that none was found down to 0.1 K.", "Our own script gets the gap at 0 K, which is Δ and not 2Δ, from the isotropic transition by Mitrović's fit, the coherence length from that gap, and the penetration depth from λ and the plasma energy, as means over directions for a crystal without defects."], "caution": "Some of these results are doubtful; see the notes after them.", "structure": {"cell": {"a": 4.661, "c": 9.4}, "sites": [["La", "2c", "1/3", "2/3", 0.25], ["Pd", "4f", "1/3", "2/3", 0.5762], ["In", "2a", 0, 0, 0]], "relaxed_in": "r²SCAN", "starting_structure": "a measured one from the Crystallography Open Database"}, "values": {"electron_phonon_coupling_lambda": 0.39, "lambda_by_the_element_that_moves": {"La": 0.1, "Pd": 0.19, "In": 0.1}, "three_lowest_branches_share_of_lambda_percent": 27, "most_strongly_coupled_share_of_the_zone_that_gives_half_of_lambda_percent": 43, "superconducting_temperature_K": 0.14, "superconducting_temperature_at_other_mu_star_K": {"0.10": 0.35, "0.16": 0}, "superconducting_temperature_anisotropic_K": 0.15, "superconducting_temperature_by_mcmillans_formula_K": 0.16, "superconducting_temperature_by_allen_and_dynes_formula_K": 0.16, "superconducting_gap_meV": 0.021, "london_penetration_depth_nm": 49, "coherence_length_nm": 4500, "sommerfeld_coefficient_with_phonon_enhancement_mJ_per_K2_per_mol_of_formula_units": 6.5, "states_of_both_spins_at_fermi_level_per_eV_per_atom": 0.5, "plasma_energy_eV": 4.8, "root_mean_square_fermi_speed_1e6_m_per_s": 0.62, "coupling_weighted_logarithmic_mean_phonon_energy_meV": 9.6, "coupling_weighted_root_mean_square_phonon_energy_meV": 11, "lambda_times_mean_square_phonon_energy_meV2": 47, "phonon_energy_below_which_half_of_lambda_lies_meV": 9.8, "highest_phonon_energy_meV": 21}, "ground_state": {"method": "r²SCAN", "program": "dft", "energy_above_hull_meV_per_atom": 0, "magnetic_order": "none"}, "notes_on_the_results": {"notes": ["The anisotropic transition temperature is from equations that let the gap vary over the Fermi surface, and follow the density of states away from the Fermi level. At a quarter of that temperature, the middle 90% of the states at the Fermi level have gaps of 0.017 to 0.027 meV, a spread of 43% of their mean. With a transition under 1 K, that spread is unsure, and isn't among the values.", "With an eighth of the points on the mesh for the Fermi surface, λ comes out 4% lower, and the transition 0.1 K lower. The full mesh's density of states is within 3% of the converged one. The phonons' own mesh wasn't refined. At q = (0.5, 0, 0) and q = (0.5, 0, 0.5) in the reciprocal axes of the cell that is given, where a distortion would double the primitive cell, the phonons are merely interpolated, so an instability there could be missed."]}, "run_times": {"this_property": ["r²SCAN single point, 2 runs (8 atoms): 6 s (75 k-points) and 16 s (726 k-points) on 4 vCPUs (AMD EPYC).", "r²SCAN relaxation (8 atoms, 256 k-points, 2 steps): 14 s on 4 vCPUs (AMD EPYC).", "r²SCAN DFPT electron–phonon coupling with its ground state, Boltzmann resistivity and Eliashberg equations (8 atoms, 144 k-points, 18-point q-mesh, 3,888-point fine k- and q-mesh): 61 min on 60 vCPUs (Intel Xeon).", "Together these used 61 vCPU-hours."]}}